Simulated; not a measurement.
{"formula": "Sc11Ir4Ga9", "space_group": "Cmmm", "property": "electric field gradients and quadrupole couplings", "method": {"name": "r²SCAN", "program": "dft", "known_error": "These runs use's own PAW data, which differ from the ground state's."}, "notes": ["The gradients are for atoms at rest. Vzz is the tensor's principal value of largest size. A coupling is the size of eQVzz/h, for the isotope's tabulated quadrupole moment Q (Stone, IAEA, INDC(NDS)-0833, 2021). A site's number counts its element's sites in the structure's order.", "Spin–orbit coupling is left out, which can move the gradients at and beside Ir. In our tests it moved some heavy elements' by next to nothing, and Bi's in Bi₂Se₃ by over half."], "caution": "Some of these results are doubtful; see the notes after them.", "values": {"sites": {"Sc1": {"Vzz_1e21_V_per_m2": -1.79, "asymmetry": 0.92, "isotope": "45Sc", "quadrupole_coupling_size_MHz": 9.52, "highest_NQR_line_MHz": 1.86}, "Sc2": {"Vzz_1e21_V_per_m2": 5.96, "asymmetry": 0.2, "isotope": "45Sc", "quadrupole_coupling_size_MHz": 31.7, "highest_NQR_line_MHz": 6.77}, "Sc3": {"Vzz_1e21_V_per_m2": 0.46, "asymmetry": 0.42, "isotope": "45Sc", "quadrupole_coupling_size_MHz": 2.45, "highest_NQR_line_MHz": 0.515}, "Sc4": {"Vzz_1e21_V_per_m2": 5.81, "asymmetry": 0.21, "isotope": "45Sc", "quadrupole_coupling_size_MHz": 30.9, "highest_NQR_line_MHz": 6.6}, "Sc5": {"Vzz_1e21_V_per_m2": 3.62, "asymmetry": 0.29, "isotope": "45Sc", "quadrupole_coupling_size_MHz": 19.2, "highest_NQR_line_MHz": 4.09}, "Ir": {"Vzz_1e21_V_per_m2": 29.8, "asymmetry": 0.93, "Vzz_axis": "along c", "isotope": "191Ir", "quadrupole_coupling_size_MHz": 588, "highest_NQR_line_MHz": 334}, "Ga1": {"Vzz_1e21_V_per_m2": 5.6, "asymmetry": 0.03, "isotope": "69Ga", "quadrupole_coupling_size_MHz": 23.2, "highest_NQR_line_MHz": 11.6}, "Ga2": {"Vzz_1e21_V_per_m2": -5.13, "asymmetry": 0.95, "isotope": "69Ga", "quadrupole_coupling_size_MHz": 21.2, "highest_NQR_line_MHz": 12.1}, "Ga3": {"Vzz_1e21_V_per_m2": -5.87, "asymmetry": 0.47, "isotope": "69Ga", "quadrupole_coupling_size_MHz": 24.3, "highest_NQR_line_MHz": 12.6}}}, "structure": {"cell": {"a": 13.391, "b": 20.136, "c": 3.258}, "sites": [["Sc", "2a", 0, 0, 0], ["Sc", "4g", 0.3044, 0, 0], ["Sc", "4i", 0, 0.1627, 0], ["Sc", "4i", 0, 0.3725, 0], ["Sc", "8p", 0.2346, 0.1739, 0], ["Ir", "8q", 0.1585, 0.3964, 0.5], ["Ga", "2c", 0.5, 0, 0.5], ["Ga", "8q", 0.1024, 0.2654, 0.5], ["Ga", "8q", 0.1434, 0.0708, 0.5]], "relaxed_in": "r²SCAN", "starting_structure": "a calculated one from the Alexandria database"}, "ground_state": {"method": "r²SCAN", "program": "dft", "energy_above_hull_meV_per_atom": 37, "magnetic_order": "none"}, "notes_on_the_results": {"notes": ["By Löwdin's projections in the DFT code, Ir's d orbitals hold 8.10 electrons, and dxy + dx²−y² − (dxz + dyz)/2 − dz² is +0.08, with z along the axis of Vzz. These counts move charge from anions to cations, so they compare only between sites with like neighbours, and to about 0.03 electron. A positive imbalance makes Vzz more positive, but uneven p orbitals, which aren't counted, often outweigh it.", "The gradient at Ir is less sure than the known error says.", "At Sc1, Sc2, Sc3, Sc4, Sc5, Ga1, Ga2 and Ga3, a coarser mesh of k-points may change the gradient by up to a quarter, or by 0.04 × 10²¹ V/m² where it is small.", "Where the asymmetry is near 1, Vzz's sign and axis say little."]}, "run_times": {"this_property": ["r²SCAN single point with electric field gradients (24 atoms, 480 k-points): 45 s on 16 vCPUs (Intel Xeon).", "r²SCAN single point with electric field gradients on a coarser k-mesh as a check (24 atoms, 216 k-points): 74 s on 4 vCPUs (Intel Xeon).", "r²SCAN single point (24 atoms, 216 k-points): 19 s on 16 vCPUs (AMD EPYC).", "Together these used 22 vCPU-minutes."]}}